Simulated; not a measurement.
{"formula": "CuInO2", "space_group": "R-3m", "property": "the optical frequencies, with the atoms that move in each", "method": {"name": "lattice dynamics at Γ, starting from the crystal as relaxed in revPBE", "program": "our DFT code", "run_in": "revPBE", "as_run": ["Our DFT code calculated the vibrations at Γ by perturbation theory in revPBE, for the relaxed crystal."], "in_general": "The harmonic frequencies at the zone centre of the primitive cell are calculated in the ground state's own method and magnetic order, for a metal or an insulator. They leave out the longitudinal shift, anharmonicity and the rest of the zone, so they can't show that a crystal is stable. Against 15 or more crystals' measurements, r²SCAN's and HSE06's highest frequency was typically 2 or 3% off, more if soft. Our DFT code gives the force constants, or VASP the forces on displaced atoms, from which our own scripts take them. The scripts impose the crystal's symmetry and the acoustic sum rule, and find the modes."}, "notes": ["Our DFT code calculated the vibrations at Γ by perturbation theory in revPBE, for the relaxed crystal."], "structure": {"cell": {"a": 3.385, "c": 17.591}, "sites": [["Cu", "3a", 0, 0, 0], ["In", "3b", 0, 0, 0.5], ["O", "6c", 0, 0, 0.1058]], "relaxed_in": "revPBE", "starting_structure": "a measured one from the Crystallography Open Database"}, "values": {"lowest_optical_vibration_at_Γ_in_cm⁻¹": 119, "highest_vibration_at_Γ_without_the_longitudinal_shift_in_cm⁻¹": 609}, "notes_on_the_results": {"notes": ["Optical vibrations at Γ in cm⁻¹, each with the element that has the largest share of its kinetic energy: 119 (×2, 67% Cu), 251 (48% Cu), 314 (×2, 100% O), 340 (×2, 84% O), 561 (77% O), 609 (100% O). In a polar crystal these are the transverse frequencies.", "Each element's frequency in cm⁻¹, if one of its atoms moved in every primitive cell, all in step, with the other atoms held, as a root mean square over sites and directions: Cu 203, In 155 and O 410. That leaves out the forces between an atom and its own copies, the nearest 3.4 Å away, so an atom that moved alone could be far faster. The root mean square of all the frequencies at Γ, with the three acoustic ones as zero, is 317 cm⁻¹."]}, "run_times": {"this_calculation": ["Our DFT code, revPBE DFPT Γ-point phonons with their ground state (4 atoms, 784 k-points): 10 s on 16 vCPUs (AMD EPYC)."]}}